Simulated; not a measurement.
{"formula": "Cu2HgSiTe2Se2", "space_group": "C2", "property": "band gap", "method": {"name": "HSE06, without phonons or spin–orbit coupling, but for the values that name the coupling", "program": "dft", "known_error": "In our tests on 80 compounds of Cu or Ag, HSE06 missed the measured gap by 0.35 eV on average, and was usually too narrow."}, "notes": ["The change that spin–orbit coupling makes to the gap is from HSE06 made self-consistent with it.", "The remaining notes are on the crystal's structure and ground state.", "The ground state's two gaps alone don't show whether spin–orbit coupling has inverted the bands."], "structure": {"cell": {"a": 12.661, "b": 5.932, "c": 5.909, "beta": 116.7}, "sites": [["Cu", "4c", 0.2499, 0, 0.2774], ["Hg", "2a", 0, 0.507, 0], ["Si", "2b", 0, 0.0332, 0.5], ["Te", "4c", 0.1391, 0.7859, 0.8607], ["Se", "4c", 0.1297, 0.2366, 0.4011]], "relaxed_in": "r²SCAN+rVV10", "starting_structure": "a calculated one from the Open Quantum Materials Database"}, "values": {"band_gap_eV": 0.84, "gap_type": "direct", "valence_top_at": "Γ", "conduction_bottom_at": "Γ", "least_direct_gap_eV": 0.84, "band_gap_with_spin_orbit_eV": 0.73, "least_direct_gap_with_spin_orbit_eV": 0.73}, "ground_state": {"method": "r²SCAN+rVV10", "program": "dft", "energy_above_hull_meV_per_atom": 31, "band_gap_eV": 0.23, "band_gap_with_spin_orbit_eV": 0.17, "magnetic_order": "none"}, "run_times": {"this_property": ["HSE06 single point with band energies, 4 runs (8 atoms): from 22 s (48 k-points, bands at 1 k-point) to 40 s (48 k-points, bands at 5 k-points) on 16 vCPUs, summing to 2.1 min.", "HSE06 single point, 2 runs (8 atoms): 43 s (48 k-points) and 1.7 min (75 k-points) on 16 vCPUs.", "HSE06+SOC single point (8 atoms, 48 k-points): 2.1 min on 16 vCPUs (Intel Xeon 6975P-C).", "HSE06+SOC single point with band energies (8 atoms, 48 k-points, bands at 5 k-points): 6.0 min on 16 vCPUs (AMD EPYC).", "Together these used 3.4 vCPU-hours."]}}